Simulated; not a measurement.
{"formula": "NaLi3Nb4O12", "space_group": "Im-3", "property": "spin–orbit splittings at the band edges", "method": {"name": "r²SCAN with spin–orbit coupling", "program": "dft", "known_error": "In our tests on 11 semiconductors with no atom heavier than tellurium, r²SCAN's split-off energies were typically 5% under the measured ones (in Carrier and Wei, arXiv:cond-mat/0403409), while its gaps are usually too narrow, and its spin splittings have had only one test against measurement (Sakano et al., arXiv:1205.3005)."}, "notes": ["The bands, and so the gap, were made self-consistent with spin–orbit coupling, with no atom moved.", "The crystal has an inversion, which with time reversal keeps every level twofold, so no band's spins are split.", "Coordinates of k are in the reciprocal axes of the conventional cell.", "The remaining notes are on the crystal's structure and ground state.", "The gap in r²SCAN is typically 20 to 30% too narrow, by our tests."], "structure": {"cell": {"a": 7.559}, "sites": [["Na", "2a", 0, 0, 0], ["Li", "6b", 0, 0.5, 0.5], ["Nb", "8c", 0.25, 0.25, 0.25], ["O", "24g", 0, 0.1882, 0.3]], "relaxed_in": "r²SCAN", "starting_structure": "a calculated one from the Alexandria database"}, "values": {"r²SCAN_gap_without_the_coupling_eV": 2.87, "r²SCAN_gap_with_the_coupling_eV": 2.87, "valence_top_at": "near k = (0.42, 0, 0.37)", "conduction_bottom_at": "H", "valence_spin_splitting_meV": 0, "valence_spin_splitting_coefficient_α_eV_Å": 0, "conduction_spin_splitting_meV": 0, "conduction_spin_splitting_coefficient_α_eV_Å": 0}, "ground_state": {"method": "r²SCAN", "program": "dft", "energy_above_hull_meV_per_atom": 26, "magnetic_order": "none"}, "notes_on_the_results": {"notes": ["Without the coupling, neither edge is a threefold level that lies clear of the other bands, so no split-off energy is given."]}, "run_times": {"this_property": ["r²SCAN+SOC single point with band energies (20 atoms, 4×4×4 k-mesh, with a search for the band edges over many further k-points): 14 s on 16 vCPUs (Intel Xeon)."]}}